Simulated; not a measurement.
{"material": "amorphous Si₈₉Al₁₁ oxynitride with 56% N", "nominal_atomic_percent": {"Al": 4.37, "N": 33.77, "O": 26.54, "Si": 35.32}, "how_its_cells_were_made": "The learned potential PET-MAD-S 1.6 cooled 6 melts of about 102 atoms (starting temperature 3600 to 4200 K) at 79 to 91 K/ps, with its pressure corrected to DFT's, to 45% of their starting temperature, and then to 300 K in a few ps. VASP, in r²SCAN+rVV10 without spin, then relaxed each glass's atoms and volume at 0 K. Springs kept the hot anions from pairing. So fast a quench leaves more disorder than a real glass has, and the composition may really crystallise or unmix.", "cell": "Number 4 of 6. One cell's values scatter about the glass's.", "atoms_in_the_cell": {"Al": 5, "N": 35, "O": 27, "Si": 36}, "structure": {"method": "A learned potential's quench, last relaxed in r²SCAN+rVV10 by our DFT code.", "cubic_cell_side_angstrom": 10.723, "positions_angstrom": {"Al": [[6.88, 8.81, 1.4], [1.74, 2.99, 0.01], [6.22, 2.89, 3.65], [2.29, 10.6, 1.03], [5.37, 6.47, 2.37]], "N": [[5.87, 8.71, 7.79], [2.08, 7.01, 4.99], [1.02, 0.05, 2.37], [4.1, 9.16, 5.85], [2.08, 6.31, 10.44], [7.39, 1.49, 3.72], [9.7, 10.63, 4.63], [9.21, 6.15, 7.19], [6.09, 3.89, 9.92], [10.3, 7.96, 0.71], [6.26, 5.96, 3.91], [1.05, 1.25, 0.02], [4.01, 5.38, 1.87], [4.12, 10.45, 1.2], [10.22, 1.85, 8.38], [0.67, 2.46, 4.0], [0.17, 3.8, 6.51], [1.9, 2.05, 6.84], [9.53, 1.11, 2.26], [0.51, 9.92, 8.7], [7.69, 7.88, 5.57], [3.35, 10.53, 8.27], [7.8, 2.38, 0.91], [0.32, 7.37, 8.86], [2.92, 8.08, 8.33], [9.66, 10.5, 10.57], [6.28, 9.16, 10.44], [6.65, 10.38, 5.58], [1.92, 3.95, 1.75], [1.64, 6.87, 2.1], [8.67, 8.47, 8.82], [2.0, 9.11, 0.02], [5.58, 1.4, 10.19], [10.52, 7.98, 3.71], [3.54, 3.11, 0.16]], "O": [[2.17, 5.68, 7.48], [1.27, 3.63, 9.19], [10.17, 8.51, 6.44], [8.4, 1.4, 6.33], [4.26, 5.87, 5.83], [7.66, 4.08, 2.79], [4.05, 2.55, 8.28], [8.83, 6.33, 2.58], [4.33, 1.14, 6.09], [7.71, 1.74, 8.88], [4.8, 0.02, 3.72], [6.56, 5.58, 6.63], [6.8, 6.61, 9.28], [3.13, 8.85, 3.35], [8.58, 5.19, 5.07], [4.85, 2.85, 2.59], [8.31, 4.86, 0.14], [1.41, 9.61, 5.19], [8.3, 8.82, 2.3], [5.74, 3.62, 5.12], [10.08, 3.79, 1.81], [6.45, 6.35, 1.0], [5.45, 8.35, 2.42], [0.44, 5.19, 3.77], [6.76, 0.01, 1.53], [2.44, 4.23, 5.19], [8.44, 3.69, 7.37]], "Si": [[9.82, 7.63, 7.75], [4.36, 9.61, 2.65], [8.06, 0.56, 5.0], [7.85, 5.54, 3.57], [5.63, 5.2, 5.35], [0.76, 2.88, 7.88], [7.86, 6.41, 6.23], [5.54, 10.65, 0.26], [4.69, 2.81, 9.74], [8.69, 2.13, 7.7], [7.86, 1.14, 2.11], [1.36, 3.04, 5.5], [10.57, 0.46, 1.13], [2.11, 9.47, 9.03], [1.27, 7.67, 0.59], [10.7, 0.85, 3.51], [6.81, 5.44, 10.4], [6.97, 2.38, 10.16], [2.46, 5.66, 1.25], [4.13, 9.04, 7.62], [8.54, 3.83, 1.36], [1.0, 6.76, 3.66], [9.47, 4.63, 6.57], [4.97, 10.61, 5.3], [2.7, 8.65, 4.92], [2.68, 5.68, 5.93], [10.54, 9.16, 5.02], [6.94, 8.27, 9.14], [1.89, 6.72, 8.74], [9.54, 7.82, 2.27], [10.06, 8.89, 9.87], [3.81, 3.69, 1.72], [0.6, 3.83, 2.87], [10.7, 0.61, 9.43], [6.69, 8.89, 6.31], [3.38, 1.34, 7.4]]}}, "density": {"method": "The volume that VASP's r²SCAN+rVV10 gave after the learned potential's quench.", "known_error": "It was 4% from the measured density (root mean square) in 45 oxide glasses and dense films.", "g_per_cm3": 2.79}, "thermal_conductivity": {"method": "Calculated by the harmonic theory of Allen and Feldman, in r²SCAN+rVV10 without spin, by our plane-wave PAW DFT code. That relaxed the cell's atoms again at its volume, to 0.003 eV/Å, and found its force constants by perturbation theory, at 500 eV and Γ. They were interpolated to 4×4×4 wavevectors, with the long-ranged forces of the Born charges. A mode's diffusivity sums its couplings to the others by the heat flux, and we gave that sum's delta function a Gaussian's standard deviation of 1.6 meV, which is four spacings of the lower half of the modes. The modes have Bose–Einstein statistics, and the structure is frozen at every temperature. Anharmonicity, the long free paths of sound waves, any electrons' heat and a film's interfaces are left out.", "known_error": "It usually reads low, and it failed its check on films. For about 55 bulk oxide glasses at room temperature, it gave a median 0.8 of the measured value, and 0.65 to 1.1 for eight in ten. About a quarter of those were measured as diffusivities, which we multiplied by our own heat capacities. For 19 oxide and nitride films the median was 0.8 too, but that range was 0.5 to 1.6, and it predicted the changes between one laboratory's films no better than assuming none. In–Zn and In–Ga–Zn oxides read 0.45 to 0.75, and no oxide of Hf or Zr could be checked. Other temperatures are nearly unchecked, and the cold values can be much lower still, as Si₃N₄'s was at 100 K.", "at_300_k_w_per_m_k": 1.22, "along_x_y_and_z_at_300_k_w_per_m_k": [1.28, 1.11, 1.26], "by_temperature_w_per_m_k": {"100 K": 0.485, "150 K": 0.753, "200 K": 0.955, "250 K": 1.1, "300 K": 1.22, "400 K": 1.37, "500 K": 1.46, "600 K": 1.52}}, "dielectric_response": {"method": "Perturbation theory in r²SCAN+rVV10 by our DFT code, on a shifted 2×2×2 mesh, with the ions' part from the harmonic modes at Γ. One soft mode can dominate that part in a cell.", "known_error": "These weren't themselves checked against measurements. In 356 oxide cells both constants were a median 2% above those of a method in VASP, whose static constant erred by about 25% against measured oxides. That one was 1.6 to 1.8 times too high for five of nine films with much La or Zr, and only 0.4 to 0.6 of the four highest measured constants, those of Nb₂O₅, SrTa₂O₆, LaLuO₃ and a bismuth borate.", "electronic_dielectric_constant": 3.25, "static_dielectric_constant": 7.32, "mean_born_charges_e": {"Al": 2.76, "N": -2.25, "O": -1.9, "Si": 3.22}}, "run_times": ["r²SCAN+rVV10 relaxation, perturbation theory with a field and Allen–Feldman sums in our DFT code (103 atoms): 407 s on 16 vCPUs (AMD EPYC)."]}